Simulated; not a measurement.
{"formula": "NdPd2Si2", "space_group": "I4/mmm", "property": "plasma frequency and Fermi velocity", "method": {"name": "r²SCAN", "program": "Our DFT code and BoltzTraP2 26.3.1", "known_error": "In our tests on 28 metals, its plasma frequencies missed the measured ones by 13% in the median and were mostly too high, most of all in the magnets Fe and FeSn, at 1.7 and 2.6 times the measured."}, "notes": ["BoltzTraP2 interpolated the bands from 210 irreducible k-points. The sums over the Fermi surface are at 300 K, without spin–orbit coupling. The plasma frequency is Drude's, unscreened. All electrons are taken to have one mean free path λ, which isn't calculated. Correlations that make electrons heavier are left out.", "The remaining notes are on the crystal's structure and ground state.", "Nd is calculated as trivalent, with its 4f electrons held in the core, so their moment and levels are left out. Its PAW file is pslibrary's, regenerated with an added f projector that was set by agreement with VASP."], "caution": "The crystal's structure or ground state is in some doubt; see the notes after the results.", "structure": {"cell": {"a": 4.223, "c": 9.918}, "sites": [["Nd", "2a", 0, 0, 0], ["Pd", "4d", 0, 0.5, 0.25], ["Si", "4e", 0, 0, 0.38]], "relaxed_in": "r²SCAN", "starting_structure": "a calculated one from the Materials Project"}, "values": {"plasma_frequency_eV": 5.55, "rms_fermi_velocity_1e5_m_per_s": 7.08, "resistivity_times_mean_free_path_1e-16_ohm_m2": 11.6, "lowest_plasma_frequency_eV": 4.79, "highest_plasma_frequency_eV": 6.83, "resistivity_times_mean_free_path_along_best_axis_1e-16_ohm_m2": 8.05, "resistivity_times_mean_free_path_along_worst_axis_1e-16_ohm_m2": 14.8}, "ground_state": {"method": "r²SCAN", "program": "our DFT code", "energy_above_hull_meV_per_atom": 0, "magnetic_order_without_4f_moments": "none"}, "notes_on_the_results": {"notes": ["The plasma frequency is 4.79 eV in the ab plane and 6.83 along c, with a root mean square of 5.55.", "The resistivity times λ is 14.8 × 10⁻¹⁶ Ω m² in the ab plane and 8.05 along c, with a harmonic mean of 11.6.", "The remaining notes are on the crystal's structure and ground state.", "Learned potentials relaxed some other structures of this formula and put them higher, and DFT didn't calculate them, so one may still be lower."]}, "run_times": {"this_property": ["Our DFT code, r²SCAN single point with band energies, 3 runs (5 atoms, 512 k-points): from 10 s (bands at 89 k-points) to 12 s (bands at 210 k-points) on 4 vCPUs (AMD EPYC), summing to 33 s.", "BoltzTraP2, band interpolation and Boltzmann transport, 2 runs (5 atoms, 4 bands): 7 s (89 irreducible k-points) and 10 s (210 irreducible k-points) on 4 vCPUs (AMD EPYC).", "Together these used 3.3 vCPU-minutes."]}}